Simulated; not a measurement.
{"formula": "Zr2FeIr3", "space_group": "R-3m", "property": "Mössbauer parameters", "of": {"nucleus": "193Ir"}, "method": {"name": "r²SCAN", "program": "dft", "known_error": "These runs use the DFT code's usual PAW data, as the ground state did."}, "notes": ["The hyperfine field rests on the calculated magnetic order, leaves out its orbital and dipolar parts, which can be as large, and isn't given as a value. It has hardly been tested at this nucleus, and may be several times off.", "Spin–orbit coupling is left out, which can move the gradients at and beside Ir. In our tests it moved some heavy elements' by next to nothing, and Bi's in Bi₂Se₃ by over half.", "The gradients are those of the magnetic state, whose order, uneven filling of the orbitals or slight distortion can give a site a gradient or an asymmetry that the structure's symmetry forbids.", "A range runs over a site's atoms, which the magnetic state makes differ.", "The remaining notes are on the crystal's structure and ground state.", "r²SCAN puts the magnetic metals Cr, Fe and Co too low in energy beside many of their compounds, so one that has been made can seem unstable, most of all where that element is among its competing phases.", "r²SCAN can give a metal moments that are too large, or that the real one lacks, and can choose the wrong order."], "values": {"sites": {"Ir": {"isomer_shift_mm_per_s": 1.14, "quadrupole_splitting_mm_per_s": {"from": -3.44, "to": -3.3}, "Vzz_1e21_V_per_m2": {"from": -21.0, "to": -20.2}, "asymmetry": {"from": 0.6, "to": 0.62}, "Vzz_axis": "at 48° to its shortest bond (to Fe)", "contact_hyperfine_field_T": null}}}, "structure": {"cell": {"a": 5.335, "c": 11.927}, "sites": [["Zr", "6c", 0, 0, 0.3724], ["Fe", "3a", 0, 0, 0], ["Ir", "9d", 0.5, 0, 0.5]], "relaxed_in": "r²SCAN", "starting_structure": "a guess, made by putting other elements into another crystal's structure, and relaxing or resizing it with learned potentials"}, "ground_state": {"method": "r²SCAN", "program": "dft", "energy_above_hull_meV_per_atom": 18, "magnetic_order": "antiferromagnetic"}, "notes_on_the_results": {"notes": ["The parameters are for atoms at rest. Velocities are for the γ ray of 73 keV. The splitting has the sign of eQVzz, for the ground level's tabulated quadrupole moment Q of +751 mb (Stone, IAEA, INDC(NDS)-0833, 2021).", "At Ir the calculation gives a contact hyperfine field of size 0.0 to 18.3 T.", "By Löwdin's projections in the DFT code, Ir's d orbitals hold 7.97 electrons, and dxy + dx²−y² − (dxz + dyz)/2 − dz² is +0.12, with z along the axis of Vzz. These counts move charge from anions to cations, so they compare only between sites with like neighbours, and to about 0.03 electron. A positive imbalance makes Vzz more positive, but uneven p orbitals, which aren't counted, often outweigh it.", "The isomer shift is against Ir metal, from the density at the nucleus by a straight line that is fitted to the measured shifts of 7 sites. So few sites make the known error itself unsure, and five of them are complex ions, which we calculated in salts of our own choice."]}, "run_times": {"this_property": ["r²SCAN single point with electric field gradients (12 atoms, 1,014 k-points, spin-polarised): 1.7 min on 16 vCPUs (Intel Xeon).", "r²SCAN single point with electric field gradients on a coarser k-mesh as a check (12 atoms, 500 k-points, spin-polarised): 74 s on 16 vCPUs (Intel Xeon).", "r²SCAN single point (12 atoms, 500 k-points, spin-polarised): 47 s on 16 vCPUs (AMD EPYC).", "Together these used 59 vCPU-minutes."]}}